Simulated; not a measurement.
{"formula": "NSe2", "space_group": "P1", "property": "electronic permittivity and Born charges", "method": {"name": "HSE06 perturbation theory, with the ions held, on the structure from r²SCAN+rVV10", "program": "dft", "known_error": "In our tests of HSE06 on 19 crystals without moments, the electronic permittivity was typically 2% from the measured one, and at worst 35% too low."}, "notes": ["The indices and the reflectance, at normal incidence, hold well below the gap and above the vibrations, and the polarisability is by Clausius and Mossotti's relation. A single permittivity is a mean over directions, and the single index and the reflectance follow from the mean electronic permittivity. The principal indices are listed lowest first, and the birefringence is their spread.", "Tensors have x along a and y in the plane of a and b, and a Born tensor is that of the atom at its site's listed position, with a row for each direction of the field. An element's sites are numbered in the structure's order.", "The structure's stability wasn't tested in HSE06.", "The remaining notes are on the crystal's structure and ground state.", "The gap in r²SCAN+rVV10 is typically 20 to 30% too narrow, by our tests."], "caution": "Some of these results are doubtful; see the notes after them.", "values": {"electronic_permittivity": 4.72, "refractive_index": 2.17, "principal_refractive_indices": [1.716, 2.048, 2.649], "birefringence": 0.933, "reflectance_below_the_gap": 0.137, "electronic_polarisability_Å3_per_formula_unit": 11.1, "electronic_permittivity_tensor": [[4.19, 0.08, 0.05], [0.08, 7.02, -0.03], [0.05, -0.03, 2.95]], "born_charges_e": [{"site": "N1", "mean": -0.05, "tensor": [[-0.01, -0.02, 0], [-0.02, -0.11, 0], [-0.05, -0.02, -0.03]]}, {"site": "N2", "mean": -0.02, "tensor": [[0.01, 0.01, 0.01], [0.02, -0.03, 0.05], [0.06, 0.04, -0.04]]}, {"site": "Se1", "mean": 0.14, "tensor": [[0.24, 0.29, -0.09], [0.06, 0.14, -0.17], [0.03, -0.32, 0.02]]}, {"site": "Se2", "mean": -0.11, "tensor": [[-0.25, -0.39, 0.09], [-0.07, -0.09, -0.21], [-0.03, -0.01, 0.02]]}, {"site": "Se3", "mean": -0.09, "tensor": [[-0.26, 0.38, 0.06], [0.06, -0.03, 0.15], [-0.05, -0.02, 0.01]]}, {"site": "Se4", "mean": 0.13, "tensor": [[0.27, -0.27, -0.07], [-0.06, 0.12, 0.19], [0.03, 0.34, 0.01]]}]}, "structure": {"cell": {"a": 4.513, "b": 5.789, "c": 7.069, "alpha": 68.32, "beta": 78.97, "gamma": 90.04}, "sites": [["N", "1a", 0, 0, 0], ["N", "1a", 0.2155, 0.1086, 0.9667], ["Se", "1a", 0.3373, 0.0648, 0.4414], ["Se", "1a", 0.5075, 0.734, 0.6882], ["Se", "1a", 0.6919, 0.4179, 0.2838], ["Se", "1a", 0.8654, 0.5264, 0.5298]], "relaxed_in": "r²SCAN+rVV10", "starting_structure": "a calculated one from the Open Quantum Materials Database"}, "ground_state": {"method": "r²SCAN+rVV10", "program": "dft", "energy_above_hull_meV_per_atom": 62, "magnetic_order": "none"}, "notes_on_the_results": {"notes": ["Those differ slightly, which adds to the error of any difference between the runs, and can by itself fail a check.", "The field's k-mesh was a little too coarse. So HSE06's response is corrected by two thirds of the change that r²SCAN shows from that mesh to a converged one, since HSE06's electronic permittivity changed by about that share in our tests. Uncorrected, the mean electronic permittivity is 4.60.", "Where the gap without exact exchange is narrow or closed, as it is here, HSE06's electronic permittivity can be far off.", "The remaining notes are on the crystal's structure and ground state.", "The crystal's relaxation moved far from the starting structure."]}, "run_times": {"this_property": ["HSE06 single point (6 atoms, 48 k-points): 11 s on 16 vCPUs (AMD EPYC).", "HSE06 DFPT permittivity and Born charges with their ground state (6 atoms, 48 k-points): 8.2 min on 16 vCPUs (AMD EPYC).", "r²SCAN DFPT permittivity and Born charges with their ground state (6 atoms, 48 k-points): 28 s on 16 vCPUs (AMD EPYC).", "r²SCAN DFPT permittivity and Born charges with their ground state (6 atoms, 144 k-points, further k-points of its own for the field's response): 61 s on 16 vCPUs (AMD EPYC).", "Together these used 2.6 vCPU-hours."]}}